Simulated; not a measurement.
{"formula": "Cu2ZrSe3", "space_group": "P2_1/m", "property": "effective masses", "method": {"name": "r²SCAN+rVV10 without spin–orbit coupling or phonons, as the bare bands' conductivity masses, averaged over each edge's carriers at 300 K", "program": "The DFT code and BoltzTraP2 26.3.1"}, "notes": ["A carrier's mass is the harmonic mean over directions.", "The distance to the next band is the least at one k-point, among the states within 0.1 eV of the edge.", "Coordinates of k are in the reciprocal axes of the conventional cell.", "The remaining notes are on the crystal's structure and ground state.", "r²SCAN+rVV10 puts Cu's and Ag's filled d levels too high, so such a compound's gap is typically 0.6 to 1.1 eV too narrow, and can close."], "caution": "Some of these results are doubtful; see the notes after them.", "values": {"electron_mass_mₑ": 0.67, "electron_masses_by_direction_mₑ": {"along b": 0.31, "at 11° from c": 0.92, "at 11° from the normal to the bc plane": 7.2}, "electron_mass_within_layers_mₑ": 0.53, "electron_density_of_states_mass_mₑ": 1.6, "effective_density_of_conduction_states_at_300_K_per_cm3": 4.9e+19, "conduction_bottom_at": "near k = (0.12, 0, −0.42)", "distance_to_the_next_conduction_band_eV": 0.08, "hole_mass_mₑ": 0.93, "hole_masses_by_direction_mₑ": {"along b": 0.32, "at 4° from c": 14, "at 4° from the normal to the bc plane": 17}, "hole_mass_within_layers_mₑ": 0.63, "hole_density_of_states_mass_mₑ": 2.4, "effective_density_of_valence_states_at_300_K_per_cm3": 9.6e+19, "valence_top_at": "zone-boundary point k = (0.5, 0, 0)", "distance_to_the_next_valence_band_eV": 0.41}, "structure": {"cell": {"a": 6.99, "b": 3.777, "c": 10.033, "beta": 101}, "sites": [["Cu", "2e", 0.0574, 0.25, 0.424], ["Cu", "2e", 0.582, 0.25, 0.0835], ["Zr", "2e", 0.2465, 0.25, 0.7058], ["Se", "2e", 0.5907, 0.25, 0.8388], ["Se", "2e", 0.7245, 0.25, 0.4955], ["Se", "2e", 0.935, 0.25, 0.1767]], "relaxed_in": "r²SCAN+rVV10", "starting_structure": "a calculated one from the Alexandria database"}, "ground_state": {"method": "r²SCAN+rVV10", "program": "dft", "energy_above_hull_meV_per_atom": 45, "magnetic_order": "none"}, "notes_on_the_results": {"notes": ["The gap of these bands, 0.47 eV, is well under HSE06's with spin–orbit coupling, 1.01, so their edges may be other states than the real ones, or have other shapes.", "The remaining notes are on the crystal's structure and ground state.", "The crystal lies 45 meV per atom above another structure of this formula, one built by analogy with a form of Cu₂ZrTe₃, in space group C2/m."], "on_the_method": {"known_error": "These bands' gap is far from HSE06's, which our tests don't cover, and a light band's mass can then be off by a factor of two or more."}}, "run_times": {"this_property": ["r²SCAN+rVV10 single point with band energies, 4 runs (12 atoms, 80 k-points): from 10 s (bands at 64 k-points) to 19 s (bands at 250 k-points) on 16 vCPUs (AMD EPYC), summing to 60 s.", "BoltzTraP2, band interpolation and Boltzmann transport (12 atoms, 4 bands, 612 irreducible k-points): 27 s on 4 vCPUs (Intel Xeon).", "r²SCAN+rVV10 single point with band energies (12 atoms, 80 k-points, bands at 1 k-point): 16 s on 4 vCPUs (AMD EPYC).", "r²SCAN+rVV10 single point with band energies, 2 runs (12 atoms, 80 k-points, bands at 320 k-points): 22 to 25 s each on 16 vCPUs (AMD EPYC).", "Together these used 31 vCPU-minutes."]}}